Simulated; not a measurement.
{"formula": "Hg5Te4Se", "space_group": "R3m", "property": "lattice thermal conductivity", "of": {"temperature_K": 600}, "method": {"name": "the phonons' Boltzmann equation with three-phonon, four-phonon and isotope scattering but none by electrons, and wave-like tunnelling between branches, on forces from r²SCAN+rVV10", "program": "The DFT code, phono3py 4.13 and FourPhonon 1.3, with our own scripts for the force constants", "known_error": "In our tests near 300 K, some in PBEsol, crystals that were too anharmonic for this method or had imaginary modes came out at 0.3 to 4 times the measured value."}, "notes": ["Te and Se are ordered here on sites with like surroundings, over which a real sample may mix them at random. The conductivity is the ordered model's. Scattering by disorder is left out, so the disordered alloy's may be several times lower, above all where it mixes unlike masses.", "An element's sites are numbered in the order in which the structure lists them.", "The supercells' electrons are smeared by 0.2 eV, which weakens any anomaly that comes from the Fermi surface.", "Wavevectors q are in the reciprocal axes of the conventional cell.", "The values leave out spin–orbit coupling."], "caution": "Some of these results are doubtful; see the notes after them.", "values": {"conductivity_W_per_m_K": null}, "structure": {"cell": {"a": 4.564, "c": 55.823}, "sites": [["Hg", "3a", 0, 0, 0], ["Hg", "3a", 0, 0, 0.1968], ["Hg", "3a", 0, 0, 0.3942], ["Hg", "3a", 0, 0, 0.5983], ["Hg", "3a", 0, 0, 0.7953], ["Te", "3a", 0, 0, 0.1464], ["Te", "3a", 0, 0, 0.5478], ["Te", "3a", 0, 0, 0.7449], ["Te", "3a", 0, 0, 0.9492], ["Se", "3a", 0, 0, 0.3464]], "relaxed_in": "r²SCAN+rVV10", "starting_structure": "a calculated one from the Alexandria database"}, "ground_state": {"method": "r²SCAN+rVV10", "program": "dft", "energy_above_hull_meV_per_atom": 14, "magnetic_order": "none"}, "notes_on_the_results": {"notes": ["The conductivity isn't settled, since in displacements as large as thermal motion's at 600 K the cubic forces are 40.1% of the harmonic ones, and we trust force constants of the lattice at rest only up to 30%. The fitted force constants give no imaginary phonon.", "Its phonons' widths are on average 43.6% of their frequencies, counting none as over 100%, where we trust this perturbation theory only up to 8%. Without four-phonon scattering, whose calculated rates are unsure once they are so high, the mean width would be 11.2%. The solution itself came to 0.26 W/(m K), as a mean over directions. That and the figures below may be far off, and count as no values. In our tests, crystals that were too anharmonic mostly came out at 0.4 to 0.9 times their measured conductivities, but CuI at 4 times. The force constants were fitted to the forces in 142 randomly displaced supercells, without the long-range forces of Born charges, which need a gap.", "By direction, the solution came to 0.26 W/(m K) in the plane of a and b, and 0.26 along c.", "In r²SCAN+rVV10 the crystal has no gap, or one of under 0.1 eV. Heat that electrons carry, which is most of a good metal's, is left out, and so is their scattering of phonons. In our test, InAs, InSb and black phosphorus, whose calculated gaps are under 0.1 eV, came within 13% of their measured conductivities. Cu, TiC and θ-TaN came within 15% of the lattice's part in published calculations that have that scattering, but W was 4 times as high. Al was about 2 to 3.5 times as high as published even without it. TiN, HfN, TaC and NbC, which were checked for their high values, were 4 to 9 times as high as published lattice parts.", "The heat capacity is 1.23 MJ/(m³ K). In displacements as large as classical thermal motion's, the cubic forces are 40% of the harmonic ones. The strongest bonds set that figure, which says little of a loosely held atom. Over all the modes, most of which carry little heat, the phonons' widths are on average 43.6% of their frequencies, and would be 11.2% without four-phonon scattering. Four-phonon collisions make 66% of the scattering of those that carry the heat.", "Half of the heat is carried by phonons below 33 cm⁻¹, and nine tenths below 75, in a spectrum that reaches 162 and whose widest gap runs from 90 to 107. Half is carried by free paths of over 1.6 nm, in modes that hold 1.6% of the heat capacity. Half is carried by phonons that are faster than 1.3 km/s, and half by those that live longer than 0.90 ps. These medians follow whichever modes still carry the heat, so more scattering can raise them.", "By frequency, in steps of 10 cm⁻¹ from zero, the shares of the heat are 15, 23, 11, 5, 8, 10, 11, 11 and 2%, with 3% above 90. By branch, counted from the lowest at each wavevector, the first 6 carry 17, 14, 2, 2, 1 and 2%, and the other 24 together 63%.", "These are the 8 modes with the largest shares of the heat on this mesh of 867 wavevectors, each with its number of equivalent wavevectors, its frequency, speed and lifetime, and their joint share: branch 2 at q = (1/17, 0, 0), ×6, 6 cm⁻¹, 1.4 km/s, 21 ps, 5.8%; branch 1 at q = (1/17, 0, 0), ×6, 5 cm⁻¹, 1.2 km/s, 22 ps, 4.6%; branch 2 at q = (0, 1/17, 1), ×6, 11 cm⁻¹, 1.4 km/s, 6.0 ps, 1.8%; branch 11 at q = (1/17, 1/17, 1), ×12, 29 cm⁻¹, 2.6 km/s, 1.0 ps, 1.7%; branch 11 at q = (0, 1/17, 1), ×6, 22 cm⁻¹, 2.7 km/s, 1.3 ps, 1.5%; branch 11 at q = (1/17, 0, 1), ×6, 21 cm⁻¹, 2.5 km/s, 1.4 ps, 1.4%; branch 1 at q = (1/17, 0, 1), ×6, 10 cm⁻¹, 1.4 km/s, 4.8 ps, 1.4%; branch 11 at q = (3/17, 1/17, 0), ×12, 47 cm⁻¹, 2.1 km/s, 1.4 ps, 1.3%. The modes nearest Γ also stand for the longer waves that the mesh misses, so their shares, and those of the lowest frequencies, depend on the mesh. The four-phonon rates are sampled at random, so the lifetime and share of a mode that is scattered mostly that way can be far off.", "It would be 186% higher without four-phonon scattering, the same with one isotope of each element, and the same by relaxation times, which treat every collision as resisting the flow. The rise without four-phonon scattering is more than those collisions' share suggests, partly since it rests on modes with little other scattering, which are sampled coarsely. Tunnelling between modes gives 65% of it, or 0.17 W/(m K), which is left out of the shares of the heat above. Our own correction for the longest sound waves, which phono3py's mesh samples poorly, gives 3% of the conductivity. In grains of 100 nm, whose walls scatter every phonon, it is 0.26 W/(m K), or 100% as much. Of the heat in those grains, tunnelling aside, half is carried below 37 cm⁻¹ and nine tenths below 75, and the lowest three branches carry 30%. Tunnelling isn't calculated again for the mean values without four-phonon scattering, with one isotope of each element and in grains, but is held at 0.17 W/(m K).", "By the fitted force constants, the lowest optical mode at Γ is 14 cm⁻¹, moving the atoms mostly perpendicular to c, with 70% of its kinetic energy on Hg (35% on Hg4 and 19% on Hg1) and 26% on Te (16% on Te4); and the lowest mode of the waves that double the cell, at q = (0, 1/2, 1), is 5 cm⁻¹, moving the atoms mostly perpendicular to c, with 78% of its kinetic energy on Hg (19% on Hg5 and 19% on Hg4) and 21% on Te. Under 40 cm⁻¹ the fit can be off by tens of cm⁻¹, and can hide a weak instability.", "At 600 K its phonons are strongly damped. Heat then also shifts their frequencies, which is left out, and can change the value by a third or more.", "Its harmonic spectrum, by frozen waves, leaves it unsettled whether any mode is imaginary.", "The remaining notes are on the crystal's structure and ground state.", "The ground state's bands, in r²SCAN+rVV10, touch or overlap only slightly, and that functional can close a real gap."]}, "run_times": {"this_property": ["Drawing of randomly displaced supercells: 2 s on 4 vCPUs (AMD EPYC).", "r²SCAN+rVV10 single point, 56 runs: from 26 s (30 atoms, 24 k-points) to 1.9 min (50 atoms, 24 k-points) on 16 vCPUs, summing to 53 min.", "r²SCAN+rVV10 single point, 5 runs (50 atoms): from 4 s (24 k-points) to 5 s (32 k-points) on one H100 GPU, summing to 22 s.", "r²SCAN+rVV10 single point, 85 runs: from 42 s (30 atoms, 24 k-points) to 11 min (40 atoms, 24 k-points) on 4 vCPUs, summing to 3.3 h.", "phono3py and FourPhonon, phonon Boltzmann transport with three-phonon scattering and randomly sampled four-phonon processes, after a fit of force constants to given forces (10 atoms, 867 three-phonon q-points): 2.5 min on 16 vCPUs (Intel Xeon).", "Together these used 28 vCPU-hours and 22 s of an H100."]}}